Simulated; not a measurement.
{"material": "amorphous Al₄₈Zr₃₁La₂₁ oxynitride with 13% N", "nominal_atomic_percent": {"Al": 18.79, "La": 8.22, "N": 7.91, "O": 52.94, "Zr": 12.14}, "how_its_cells_were_made": "The learned potential PET-MAD-S 1.6 cooled 6 melts of about 101 atoms (starting temperature 3800 to 4300 K) at 84 to 94 K/ps, with its pressure corrected to DFT's, to 45% of their starting temperature, and then to 300 K in a few ps. VASP, in r²SCAN+rVV10 without spin, then relaxed each glass's atoms and volume at 0 K. Springs kept the hot anions from pairing. So fast a quench leaves more disorder than a real glass has, and the composition may really crystallise or unmix.", "cells": 6, "density": {"method": "The volume that VASP's r²SCAN+rVV10 gave after the learned potential's quench.", "known_error": "It was 4% from the measured density (root mean square) in 45 oxide glasses and dense films.", "g_per_cm3": 4.79}, "thermal_conductivity": {"method": "Calculated by the harmonic theory of Allen and Feldman, in r²SCAN+rVV10 without spin, by our plane-wave PAW DFT code. That relaxed each cell's atoms again at its volume, to 0.003 eV/Å, and found its force constants by perturbation theory, at 500 eV and Γ. They were interpolated to 4×4×4 wavevectors, with the long-ranged forces of the Born charges. A mode's diffusivity sums its couplings to the others by the heat flux, and we gave that sum's delta function a Gaussian's standard deviation of 1.2 to 1.3 meV, which is four spacings of the lower half of the modes. The modes have Bose–Einstein statistics, and the structure is frozen at every temperature. Anharmonicity, the long free paths of sound waves, any electrons' heat and a film's interfaces are left out.", "known_error": "It usually reads low, and it failed its check on films. For about 55 bulk oxide glasses at room temperature, it gave a median 0.8 of the measured value, and 0.65 to 1.1 for eight in ten. About a quarter of those were measured as diffusivities, which we multiplied by our own heat capacities. For 19 oxide and nitride films the median was 0.8 too, but that range was 0.5 to 1.6, and it predicted the changes between one laboratory's films no better than assuming none. In–Zn and In–Ga–Zn oxides read 0.45 to 0.75, and no oxide of Hf or Zr could be checked. Other temperatures are nearly unchecked, and the cold values can be much lower still, as Si₃N₄'s was at 100 K.", "numerical_tests": "In tests on three to fourteen oxide cells each, other k-points, a higher cutoff or HSE06 moved the value at 300 K by under 2%. Twice the atoms moved Al₂O₃'s by 2%, and SiO₂'s by −1 ± 8%. VASP's force constants, with our own sum, agreed within 3% in two cells.", "at_300_k_w_per_m_k": 0.91, "its_standard_error_over_the_cells": 0.007, "by_cell_at_300_k_w_per_m_k": {"1": 0.887, "2": 0.892, "3": 0.914, "4": 0.93, "5": 0.909, "6": 0.929}, "thermal_diffusivity_at_300_k_mm2_per_s": 0.392, "by_temperature_w_per_m_k": {"100 K": 0.415, "150 K": 0.6, "200 K": 0.738, "250 K": 0.838, "300 K": 0.91, "400 K": 1.0, "500 K": 1.05, "600 K": 1.08}}, "minimum_thermal_conductivity": {"method": "Cahill and Pohl's formula, for comparison, with the speeds of sound from Voigt's averages of VASP's r²SCAN+rVV10 elastic constants. For those a learned potential proposed how the ions follow a strain.", "known_error": "For about 75 oxides and nitrides, the value at 300 K was a median 1.0 times the measured one, and 0.7 to 1.6 for eight in ten. Such cells' Young's moduli average about a fifth under the measured ones, so the speeds are probably a tenth low.", "longitudinal_and_transverse_speeds_km_per_s": [6.0, 3.09], "at_300_k_w_per_m_k": 1.1, "at_high_temperature_w_per_m_k": 1.2}, "thermodynamics": {"method": "Our harmonic sums over the same r²SCAN+rVV10 modes of our DFT code, at constant volume.", "known_error": "They weren't checked against measurements. They leave out anharmonicity, expansion, the glass transition and the configurational entropy.", "heat_capacity_j_per_g_k": {"100 K": 0.184, "150 K": 0.288, "200 K": 0.371, "250 K": 0.436, "300 K": 0.485, "400 K": 0.549, "500 K": 0.587, "600 K": 0.61}, "vibrational_entropy_at_300_k_j_per_k_and_mole_of_atoms": 17.9, "zero_point_energy_mev_per_atom": 75.0}, "vibrations": {"method": "Our sums over the same harmonic r²SCAN+rVV10 modes and Allen–Feldman diffusivities of our DFT code, with the cells pooled. A participation ratio is 1 where all atoms share a mode's energy equally.", "known_error": "They weren't checked against measurements. In four cells of various glasses, VASP's wavenumbers agreed within about 5 cm⁻¹ (root mean square). So small a cell describes the lowest band poorly, and overstates a localised mode's participation ratio.", "columns": ["per cent of the modes", "their mean diffusivity in mm²/s", "per cent of the conductivity at 300 K", "their mean participation ratio at Γ", "per cent of the infrared intensity at Γ, by the Born charges of every cell"], "by_wavenumber_per_cm": {"0 to 50": [1.2, 1.058, 4.6, 0.12, 0.2], "50 to 100": [6.0, 0.533, 11.1, 0.15, 1.3], "100 to 150": [7.8, 0.461, 12.2, 0.26, 2.4], "150 to 200": [7.9, 0.445, 11.7, 0.38, 3.6], "200 to 250": [8.5, 0.41, 11.1, 0.44, 5.3], "250 to 300": [8.2, 0.388, 9.7, 0.44, 6.2], "300 to 350": [7.6, 0.362, 7.9, 0.44, 7.6], "350 to 400": [7.2, 0.353, 7.0, 0.42, 8.9], "400 to 450": [6.7, 0.352, 5.9, 0.4, 9.2], "450 to 500": [6.4, 0.329, 4.9, 0.36, 9.6], "500 to 550": [5.3, 0.32, 3.7, 0.33, 7.6], "550 to 600": [4.5, 0.307, 2.7, 0.34, 6.5], "600 to 650": [4.4, 0.276, 2.2, 0.28, 7.3], "650 to 700": [4.3, 0.244, 1.7, 0.26, 6.1], "700 to 750": [4.1, 0.234, 1.3, 0.22, 5.7], "750 to 800": [3.7, 0.218, 1.0, 0.19, 4.6], "800 to 850": [3.4, 0.213, 0.8, 0.15, 4.3], "850 to 900": [2.0, 0.192, 0.4, 0.1, 2.2], "900 to 950": [0.8, 0.099, 0.1, 0.04, 1.1], "950 to 1000": [0.2, 0.041, 0.0, 0.02, 0.3]}}, "dielectric_response": {"method": "Perturbation theory in r²SCAN+rVV10 by our DFT code, on a shifted 2×2×2 mesh, with the ions' part from the harmonic modes at Γ. One soft mode can dominate that part in a cell, so these are medians over every cell.", "known_error": "These weren't themselves checked against measurements. In 356 oxide cells both constants were a median 2% above those of a method in VASP, whose static constant erred by about 25% against measured oxides. That one was 1.6 to 1.8 times too high for five of nine films with much La or Zr, and only 0.4 to 0.6 of the four highest measured constants, those of Nb₂O₅, SrTa₂O₆, LaLuO₃ and a bismuth borate.", "electronic_dielectric_constant": 4.06, "static_dielectric_constant": 18.6, "mean_born_charges_e": {"Al": 2.79, "La": 4.15, "N": -2.74, "O": -2.3, "Zr": 4.71}}, "run_times": ["r²SCAN+rVV10 relaxation, perturbation theory with a field and Allen–Feldman sums in our DFT code, 6 runs (97 to 102 atoms): 442 to 561 s each on 16 vCPUs (AMD EPYC)."]}